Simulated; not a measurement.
{"formula": "Cs2TiSe4", "space_group": "C2/m", "property": "relaxed structure and formation energy", "method": {"name": "r²SCAN+rVV10", "program": "dft"}, "notes": ["A learned potential took the relaxation's first steps, and DFT finished it. No distortion of lower symmetry was looked for, except any that an order of spins or orbitals brings, so the crystal may be unstable against one.", "The hull is built from a list of measured and predicted phases of these elements, in the same method. Most of those were relaxed by a learned potential and then loosely by DFT, which in a few left the potential's cell as it was.", "In our tests the cohesive energies of 22 transition metals missed by 0.4 eV per atom on average, and a compound carries its elements' errors in proportion.", "A label such as Cs1 counts that element's sites, in the structure's order.", "The formation energy is relative to bcc Cs, ω-Ti (lower in r²SCAN+rVV10 than its usual form) and trigonal Se.", "Our list of phases has no other structure of this formula, so none was compared.", "The gap in r²SCAN+rVV10 is typically 20 to 30% too narrow, by our tests."], "values": {"formation_energy_eV_per_atom": -1.275, "energy_above_hull_meV_per_atom": 39, "cohesive_energy_eV_per_atom": 3.74, "band_gap_eV": 1.82, "gap_is_direct": false, "least_direct_gap_eV": 1.86, "density_g_per_cm3": 4.14, "volume_Å3_per_atom": 36.11, "magnetic_order": "none", "dimensions_of_bonding": 3, "is_polar": false, "nearest_neighbours_Å": {"Ti–Se": 2.31, "Se–Se": 2.38, "Cs–Se": 3.64}, "neighbours": {"Cs1": "9 Se at 3.66 to 3.90 Å", "Cs2": "9 Se at 3.64 to 4.00 Å", "Ti": "4 Se (1 at 2.31, 1 at 2.33 and 2 at 2.46 Å) [TiSe₄, with angles of 97, 108 and 117°]", "Se1": "1 Ti at 2.31 Å and 5 Cs at 3.66 to 4.00 Å", "Se2": "1 Ti at 2.33 Å and 5 Cs at 3.64 to 3.90 Å", "Se3": "1 Se at 2.38 Å, 1 Ti at 2.46 Å (Se–Se–Ti 96°) and 4 Cs at 3.77 Å"}, "lowest_mixture_of_other_formulas": [{"formula": "Cs2TiSe3", "space_group": "Cmcm", "share_of_atoms": 0.536, "formation_energy_eV_per_atom": -1.516, "structure_is_by_analogy": true}, {"formula": "Cs4Ti3Se14", "space_group": "C2/c", "share_of_atoms": 0.375, "formation_energy_eV_per_atom": -1.097, "structure_is_by_analogy": true}, {"formula": "Cs2Se3", "space_group": "Cmc2_1", "share_of_atoms": 0.089, "formation_energy_eV_per_atom": -1.013, "structure_is_from": "the Materials Project"}], "energy_above_that_mixture_meV_per_atom": 39}, "structure": {"cell": {"a": 15.093, "b": 7.721, "c": 10.198, "beta": 121.68}, "sites": [["Cs", "4i", 0.0889, 0, 0.347], ["Cs", "4i", 0.341, 0, 0.2196], ["Ti", "4i", 0.3536, 0, 0.8111], ["Se", "4i", 0.1852, 0, 0.7594], ["Se", "4i", 0.3738, 0, 0.5995], ["Se", "8j", 0.0861, 0.2415, 0.0231]], "relaxed_in": "r²SCAN+rVV10", "before_relaxation": {"source": "a calculated one from the Open Quantum Materials Database", "space_group": "C2/m", "cell": {"a": 15.43, "b": 7.891, "c": 10.401, "beta": 121.95}, "sites": [["Cs", "4i", 0.0902, 0, 0.3487], ["Cs", "4i", 0.3436, 0, 0.2181], ["Ti", "4i", 0.3542, 0, 0.8101], ["Se", "4i", 0.1882, 0, 0.7591], ["Se", "4i", 0.373, 0, 0.5998], ["Se", "8j", 0.0862, 0.2446, 0.0269]]}}, "notes_on_the_results": {"notes": ["The relaxed crystal is itself among the listed phases, one from OQMD.", "No moments survive from a start with parallel spins.", "The band gap is indirect, from the zone-boundary point k = (1, 0, 0) to a point near k = (0, 0.44, 0.5). The least direct gap lies at the zone-boundary point k = (0, 0, 0.5). Here k is in the reciprocal axes of the conventional cell."], "on_the_method": {"known_error": "On compounds with a large volume per atom in our tests, it missed measured formation enthalpies by 0.06 eV per atom and volumes by 1.7% on average. Its competing phases and elements may have used any of our builds. Put on one zero, their energies agreed within 0.13 meV per atom in nine of ten, but about one magnetic run in fifty ended in another state."}}, "run_times": {"relaxation_and_ground_state": ["The learned potential PET-MAD, first guess at the structure, which DFT may not use (14 atoms): 20 s on 4 vCPUs (AMD EPYC).", "r²SCAN+rVV10 single point (14 atoms, 24 k-points, spin-polarised): 25 s on 4 vCPUs (Intel Xeon 6975P-C).", "r²SCAN+rVV10 relaxation, 2 runs (14 atoms): 22 s (96 k-points, 2 steps) and 51 s (24 k-points, 9 steps) on 4 vCPUs.", "r²SCAN+rVV10 single point with band energies, 3 runs (14 atoms, 24 k-points): from 10 s (bands at 10 k-points) to 37 s (bands at 32 k-points) on 4 vCPUs, summing to 76 s.", "Together these used 13 vCPU-minutes."]}}